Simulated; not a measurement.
{"formula": "HoPo", "space_group": "Fm-3m", "property": "surface energy and work function", "of": {"face": "(1 0 0)", "termination": "HoPo, with HoPo at 3.12 Å beneath it as cut"}, "method": {"name": "r²SCAN+rVV10 on a slab", "program": "our DFT code", "known_error": "In our r²SCAN tests, work functions were 0.2 eV too low on average and up to 0.7 (37 faces of 16 crystals), and five elements' mean surface energies within 21% of measurement; compounds' are untested."}, "notes": ["The surface stress is rough: in our test on one face of a metal, it went from 0.8 to 1.9 N/m with the mesh and the thickness.", "The cut breaks 10.3 Ho–Po (3.12 Å) bonds per nm², for the two new faces together.", "The values leave out spin–orbit coupling.", "The remaining notes are on the crystal's structure and ground state.", "A real form can lie above another if it is made at high pressure or temperature. DFT can also misrank two forms, as r²SCAN puts rutile above anatase, and hcp Co above bcc.", "Nearly all the compounds of Po from which the hull is built are copies of like elements' compounds, so a missing competing phase is likelier than usual.", "Ho is calculated as trivalent, with its 4f electrons held in the core, so their moment and levels are left out. Its PAW file is pslibrary's, regenerated with an added f projector that was set by agreement with VASP.", "The ground state's values with spin–orbit coupling are our DFT code's without it, plus the changes that VASP finds in r²SCAN, since our DFT code can't add it with our PAW files that hold 4f electrons in the core."], "caution": "Some of these results are doubtful; see the notes after them.", "structure": {"cell": {"a": 6.242}, "sites": [["Ho", "4a", 0, 0, 0], ["Po", "4b", 0.5, 0.5, 0.5]], "relaxed_in": "r²SCAN+rVV10", "starting_structure": "a measured one from the Crystallography Open Database", "slab": {"atoms": 10, "thickness_A": 15.6, "surface_cell": {"a": 4.41, "b": 4.41, "gamma": 90.0}}}, "values": {"surface_energy_J_per_m2": 0.26, "work_function_eV": 3.34, "tensile_surface_stress_averaged_over_directions_N_per_m": 4.2, "outer_atoms_move_out_from_slab_middle_A": {"Ho": -0.17, "Po": 0.7}}, "ground_state": {"method": "r²SCAN+rVV10", "program": "our DFT code", "energy_above_hull_meV_per_atom": 81, "magnetic_order_without_4f_moments": "none"}, "notes_on_the_results": {"notes": ["The atoms of so soft a crystal can stay where the learned potential left them, with forces under the limit, so the outer atoms' moves are unsure.", "The slab is bare and stoichiometric. A learned potential (PET-MAD) chose its cut and starting positions, from which r²SCAN+rVV10 relaxed it. A reconstruction may have been missed, and no other thickness was tried.", "The remaining notes are on the crystal's structure and ground state.", "The crystal lies 81 meV per atom above another structure of this formula, one built by analogy with a form of YTe, in space group P-6m2."]}, "run_times": {"this_property": ["The learned potential PET-MAD, first guess at the structure, which DFT may not use (2 atoms): 20 s on 4 vCPUs (AMD EPYC).", "The learned potential PET-MAD, screening and relaxations of candidate slabs, 3 runs (at most 112 atoms): from 25 s (1 face) to 50 s (8 faces) on 16 vCPUs (AMD EPYC), summing to 1.7 min.", "Our DFT code, r²SCAN+rVV10 relaxation in a fixed cell, 5 runs (cell with vacuum): from 87 s (10 atoms, 81 k-points, 7 steps) to 11 min (28 atoms, 30 k-points, 9 steps) on 16 vCPUs (AMD EPYC), summing to 24 min.", "Our DFT code, r²SCAN+rVV10 single point, 5 runs: from 23 s (2 atoms, 3,549 k-points) to 68 s (4 atoms, 1,890 k-points) on 4 vCPUs (AMD EPYC), summing to 3.9 min.", "Our DFT code, r²SCAN+rVV10 single point, 4 runs (cell with vacuum): from 38 s (14 atoms, 117 k-points) to 81 s (28 atoms, 63 k-points) on 16 vCPUs (AMD EPYC), summing to 3.8 min.", "Together these used 8.2 vCPU-hours.", "These runs were for 5 cuts of its faces together."]}}